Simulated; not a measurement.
{"material": "amorphous SiO₂/largely crystalline HfO₂ with an oxide layer of Ga, at 3.6×10¹⁴ cations/cm²", "family": "thinner and thicker dipole layers between amorphous silica and largely crystalline hafnia", "design": {"dopant": "Ga", "codopant": null, "share": 50, "cations": 4}, "added_cations_1e14_per_cm2": {"Ga": 3.63}, "method": "Learned potentials made this structure. NEP89 quenched the two films, and PET-MAD relaxed them, and then, with every mass set to 25 u, melted the middle of the stack at 5000 K, held it at 3200 K for 4.5 ps, cooled it to 1400 K in 9 ps and then to 100 K, and relaxed it. r²SCAN at 500 eV (PAW, Γ point, dipole correction) then relaxed it for up to 12 steps, towards 0.12 eV/Å. Atoms tagged 0 stayed where the potentials put them, and those tagged 2 moved as one body. The undoped stacks' and crystalline oxides' values were calculated beforehand in the DFT code, with the same PAW files. A threshold shift is the vacuum step of a blank, which is the same stack with a layer of HfO₂, less this stack's. The blank's layer has as many cations as this one. What HSE06 adds to the blank is taken from a blank with eight. No cell was tested for whether bonds still join the silica to the hafnia.", "check_against_measurements": "At this dose the method failed its check. With La, Al and Y, mean shifts from the blank were 0.165 V off, where predicting no shift gives 0.166, though the three came out in the measured order. From the stack with no layer, which wasn't the check's zero, they were 0.05 V off. The measured values were interpolated or scaled from other doses, and the other elements and quantities are unchecked at this one. No measured shift was compared for Ga.", "limits": "There is no silicon channel, gate metal or fixed charge, and the layer was put at the interface by hand. The potentials have no explicit long-range electrostatics. PET-MAD's energies favour large dipoles more than r²SCAN's do, so it probably exaggerates differences between layers. The slab's free faces can set its gap. The melt's height is fixed by an assumed volume for each oxide, which the added thickness mostly repeats.", "note": "This is one small glass. Its step scatters from glass to glass by 0.6 to 1.2 V, depending on the layer, so only the mean of many is a prediction. A state's shares are as the DFT code divides it among the atoms, and another division would give other shares.", "zero_of_the_shifts": "The blank only adds HfO₂ to HfO₂, which should shift nothing, yet its vacuum step lies 0.21 ± 0.05 V from that of the stack with no layer, for an unknown cause. So the zero of these shifts is unsure by about that much, and those from the blank were mostly more negative than the measured ones.", "threshold_shift_of_all_cells_V": {"mean": 0.1, "standard_error": 0.074, "cells": 126, "mean_from_the_stack_with_no_layer": 0.311}, "r2SCAN": {"vacuum_step_hafnia_less_silica_eV": -1.282, "slab_gap_eV": 4.004, "highest_filled_state_shares": {"O": 0.95, "Si": 0.0, "Hf": 0.05, "Ga": 0.0}, "lowest_empty_state_shares": {"O": 0.53, "Si": 0.01, "Hf": 0.17, "Ga": 0.29}, "threshold_shift_V": -0.093, "largest_force_left_eV_per_angstrom": 0.074, "dopants": {"Ga": {"effective_coordination_number": 4.05, "oxygen_bond_angstrom": 1.863, "share_of_its_oxygens_on_Si": 0.19, "share_of_its_oxygens_on_Hf": 0.88}}, "Si_O_Si_bridges": 46, "oxygens_on_one_Si": 4, "O_O_bonds": 0}, "structure_from_the_learned_potentials": {"cell_angstrom": [10.5, 10.5, 28.0], "elements": "O O O O Si O O Si O O O Si O O Si O O Si O O O O O O O O O O Si O Si O Si O O Si O Si O O O O Si O Si O O Si O O Si Si Si O O Si O O O O O Si Si O Si Si O Si Si Si O O O O O O O O O O Hf Hf Hf Hf Hf O Hf O O Hf Hf O O O O O O O O Hf O O O Hf Hf O Hf O O Hf Hf O Hf O O Hf O O O O O O Hf O O Hf Hf Hf O O Hf Hf Hf O Hf O O O O O O O O O O O Ga O O Ga O O Ga Ga", "tags": "0100001010110000100011001011011001110111011010101010100011111110001101102121212122212111221212222211221212211112222121111221121121112222111112211111111111", "positions_angstrom": [[1.927, 1.31, 7.82], [8.174, 0.86, 13.86], [3.949, 4.829, 6.049], [0.362, 1.265, 5.699], [1.901, 1.433, 6.187], [4.692, 8.739, 5.564], [7.433, 5.481, 12.461], [2.369, 4.428, 6.178], [1.092, 2.25, 12.685], [0.579, 6.617, 7.622], [1.447, 7.961, 14.059], [6.9, 3.986, 12.955], [9.398, 4.539, 7.4], [5.057, 4.369, 8.249], [8.849, 8.543, 6.244], [2.846, 0.21, 5.672], [9.39, 0.8, 11.477], [0.757, 1.27, 8.936], [10.086, 7.746, 5.523], [2.122, 8.178, 6.044], [9.392, 8.972, 10.255], [9.303, 6.311, 9.904], [7.41, 8.107, 5.611], [7.438, 3.297, 8.625], [5.275, 2.799, 10.189], [5.612, 6.641, 6.858], [4.583, 7.999, 9.743], [0.41, 6.936, 11.838], [5.364, 5.053, 6.818], [0.277, 4.401, 11.891], [4.387, 2.911, 11.545], [6.166, 9.104, 7.683], [8.04, 3.655, 7.148], [2.903, 3.546, 11.32], [0.813, 5.101, 9.67], [8.683, 7.786, 9.46], [9.86, 1.13, 8.132], [10.311, 10.072, 10.98], [4.278, 1.34, 11.934], [0.807, 2.535, 9.947], [2.357, 2.89, 5.625], [6.824, 0.573, 11.624], [6.69, 6.303, 11.229], [6.804, 4.389, 6.337], [1.308, 3.126, 11.36], [1.598, 4.3, 7.634], [2.817, 7.808, 11.767], [5.981, 8.136, 6.375], [4.832, 8.1, 16.445], [1.528, 5.65, 5.424], [5.298, 0.233, 11.313], [9.491, 1.085, 6.544], [6.103, 3.857, 9.334], [8.904, 10.156, 6.093], [3.611, 9.394, 7.87], [0.962, 7.053, 6.105], [5.321, 3.757, 12.564], [0.679, 9.473, 12.181], [7.276, 7.576, 10.331], [0.924, 10.494, 9.885], [6.518, 5.144, 10.156], [8.084, 1.288, 12.311], [4.356, 7.986, 11.351], [8.875, 8.168, 7.818], [4.966, 9.235, 8.762], [0.256, 5.11, 8.138], [5.285, 6.782, 11.888], [0.007, 5.734, 10.894], [3.306, 9.262, 6.271], [1.386, 8.062, 12.486], [5.192, 0.023, 9.703], [8.444, 2.309, 6.324], [2.637, 6.666, 22.514], [2.654, 0.368, 19.005], [2.632, 1.417, 22.517], [0.984, 10.474, 17.071], [6.134, 9.106, 22.573], [9.78, 2.786, 18.262], [4.382, 1.456, 20.563], [0.892, 5.037, 17.242], [9.635, 5.295, 21.043], [4.385, 2.709, 22.147], [0.886, 7.958, 22.144], [9.478, 4.368, 16.929], [7.883, 7.959, 22.144], [10.294, 5.272, 14.911], [0.888, 6.717, 18.433], [9.572, 0.282, 18.871], [7.884, 1.459, 20.562], [0.885, 2.708, 22.145], [0.866, 1.519, 18.483], [2.635, 9.107, 22.576], [7.882, 2.912, 12.17], [0.886, 4.18, 20.756], [0.881, 1.458, 20.561], [2.635, 3.858, 22.574], [9.633, 6.663, 22.515], [7.882, 6.708, 20.56], [4.598, 3.067, 16.694], [0.561, 3.505, 14.171], [6.133, 6.665, 22.514], [9.635, 3.854, 22.568], [2.63, 8.055, 18.193], [2.637, 0.045, 21.048], [9.656, 9.328, 17.355], [6.134, 1.416, 22.517], [6.134, 5.295, 21.044], [7.089, 3.517, 14.518], [9.52, 5.546, 18.814], [7.815, 6.867, 18.463], [4.434, 1.78, 18.354], [7.884, 9.432, 20.757], [6.135, 0.045, 21.047], [9.635, 9.103, 22.568], [6.135, 3.857, 22.571], [7.787, 1.759, 18.459], [4.382, 6.706, 20.558], [7.895, 8.389, 16.954], [6.172, 5.692, 18.969], [0.307, 7.706, 16.66], [4.55, 5.534, 17.043], [4.384, 4.18, 20.757], [4.384, 7.957, 22.145], [7.853, 0.481, 16.716], [6.069, 8.186, 18.713], [7.885, 2.709, 22.145], [6.159, 9.5, 17.218], [6.158, 4.392, 16.248], [4.385, 9.43, 20.758], [2.708, 5.61, 18.895], [2.84, 4.317, 16.874], [4.448, 6.91, 18.494], [9.636, 0.045, 21.045], [0.888, 9.431, 20.758], [2.635, 5.294, 21.044], [7.884, 4.181, 20.756], [6.224, 0.282, 18.826], [7.826, 5.581, 16.836], [6.112, 2.761, 18.799], [9.834, 2.702, 15.467], [4.319, 0.133, 17.036], [9.635, 1.413, 22.517], [0.884, 6.706, 20.56], [2.113, 3.424, 15.25], [7.708, 3.051, 16.817], [2.651, 6.073, 15.546], [8.132, 1.901, 15.325], [2.478, 2.744, 18.181], [9.693, 8.08, 18.846], [0.933, 6.699, 15.226], [5.622, 5.591, 14.735], [4.888, 9.348, 12.034], [2.71, 9.747, 17.505], [4.372, 6.68, 15.389]]}, "structure_after_r2SCAN": {"cell_angstrom": [10.5, 10.5, 28.0], "elements": "O O O O Si O O Si O O O Si O O Si O O Si O O O O O O O O O O Si O Si O Si O O Si O Si O O O O Si O Si O O Si O O Si Si Si O O Si O O O O O Si Si O Si Si O Si Si Si O O O O O O O O O O Hf Hf Hf Hf Hf O Hf O O Hf Hf O O O O O O O O Hf O O O Hf Hf O Hf O O Hf Hf O Hf O O Hf O O O O O O Hf O O Hf Hf Hf O O Hf Hf Hf O Hf O O O O O O O O O O O Ga O O Ga O O Ga Ga", "tags": "0100001010110000100011001011011001110111011010101010100011111110001101102121212122212111221212222211221212211112222121111221121121112222111112211111111111", "positions_angstrom": [[1.927, 1.31, 7.82], [8.326, 0.954, 13.893], [3.949, 4.829, 6.049], [0.362, 1.265, 5.699], [1.901, 1.433, 6.187], [4.692, 8.739, 5.564], [7.46, 5.476, 12.42], [2.369, 4.428, 6.178], [1.174, 2.271, 12.723], [0.579, 6.617, 7.622], [1.6, 7.948, 13.993], [6.942, 3.994, 12.968], [9.398, 4.539, 7.4], [5.057, 4.369, 8.249], [8.849, 8.543, 6.244], [2.846, 0.21, 5.672], [9.377, 0.791, 11.452], [0.757, 1.27, 8.936], [10.086, 7.746, 5.523], [2.122, 8.178, 6.044], [9.412, 8.959, 10.246], [9.305, 6.3, 9.897], [7.41, 8.107, 5.611], [7.438, 3.297, 8.625], [5.316, 2.822, 10.23], [5.612, 6.641, 6.858], [4.609, 7.976, 9.712], [0.367, 6.93, 11.852], [5.364, 5.053, 6.818], [0.32, 4.403, 11.898], [4.425, 2.916, 11.583], [6.166, 9.104, 7.683], [8.04, 3.655, 7.148], [2.943, 3.56, 11.338], [0.811, 5.098, 9.669], [8.689, 7.781, 9.461], [9.86, 1.13, 8.132], [10.314, 10.067, 10.974], [4.301, 1.341, 11.947], [0.831, 2.521, 9.97], [2.357, 2.89, 5.625], [6.818, 0.48, 11.777], [6.691, 6.308, 11.219], [6.804, 4.389, 6.337], [1.347, 3.123, 11.375], [1.598, 4.3, 7.634], [2.768, 7.748, 11.617], [5.981, 8.136, 6.375], [5.174, 8.246, 16.498], [1.528, 5.65, 5.424], [5.3, 0.199, 11.357], [9.491, 1.085, 6.544], [6.11, 3.87, 9.335], [8.904, 10.156, 6.093], [3.611, 9.394, 7.87], [0.962, 7.053, 6.105], [5.346, 3.749, 12.636], [0.682, 9.463, 12.175], [7.289, 7.587, 10.342], [0.926, 10.487, 9.876], [6.524, 5.181, 10.114], [8.102, 1.286, 12.333], [4.329, 7.948, 11.309], [8.875, 8.168, 7.818], [4.966, 9.235, 8.762], [0.256, 5.11, 8.138], [5.275, 6.766, 11.872], [0.006, 5.722, 10.899], [3.306, 9.262, 6.271], [1.396, 8.044, 12.436], [5.225, 0.002, 9.736], [8.444, 2.309, 6.324], [2.97, 6.867, 22.572], [2.98, 0.547, 19.064], [2.966, 1.618, 22.575], [1.316, 10.638, 17.133], [6.468, 9.308, 22.63], [10.103, 2.949, 18.292], [4.715, 1.658, 20.62], [1.215, 5.192, 17.308], [9.969, 5.496, 21.1], [4.718, 2.911, 22.205], [1.219, 8.16, 22.202], [9.794, 4.534, 16.969], [8.217, 8.16, 22.202], [10.57, 5.348, 15.005], [1.226, 6.883, 18.485], [9.902, 0.46, 18.927], [8.217, 1.66, 20.62], [1.218, 2.91, 22.203], [1.187, 1.692, 18.541], [2.969, 9.308, 22.634], [7.84, 2.892, 12.123], [1.22, 4.382, 20.814], [1.214, 1.659, 20.618], [2.969, 4.059, 22.632], [9.967, 6.864, 22.572], [8.215, 6.91, 20.618], [4.899, 3.205, 16.734], [0.822, 3.581, 14.218], [6.466, 6.867, 22.572], [9.968, 4.056, 22.626], [2.956, 8.232, 18.248], [2.971, 0.246, 21.106], [9.995, 9.483, 17.426], [6.468, 1.618, 22.575], [6.468, 5.496, 21.101], [7.262, 3.583, 14.527], [9.842, 5.722, 18.854], [8.139, 7.028, 18.515], [4.762, 1.949, 18.41], [8.218, 9.633, 20.814], [6.468, 0.247, 21.105], [9.969, 9.304, 22.626], [6.469, 4.058, 22.629], [8.112, 1.935, 18.503], [4.716, 6.908, 20.615], [8.234, 8.548, 17.042], [6.5, 5.873, 19.027], [0.63, 7.846, 16.702], [4.873, 5.671, 17.105], [4.718, 4.381, 20.815], [4.718, 8.158, 22.202], [8.149, 0.635, 16.769], [6.382, 8.365, 18.779], [8.219, 2.911, 22.203], [6.485, 9.661, 17.285], [6.465, 4.522, 16.294], [4.718, 9.631, 20.816], [3.038, 5.796, 18.955], [3.15, 4.455, 16.897], [4.771, 7.071, 18.547], [9.97, 0.246, 21.103], [1.222, 9.632, 20.816], [2.969, 5.496, 21.102], [8.218, 4.383, 20.813], [6.55, 0.47, 18.882], [8.131, 5.727, 16.89], [6.445, 2.952, 18.812], [10.108, 2.773, 15.488], [4.646, 0.285, 17.114], [9.968, 1.614, 22.575], [1.217, 6.907, 20.618], [2.39, 3.557, 15.285], [8.028, 3.199, 16.823], [2.958, 6.243, 15.624], [8.385, 2.011, 15.346], [2.793, 2.92, 18.241], [10.055, 8.257, 18.914], [1.218, 6.788, 15.291], [5.902, 5.707, 14.775], [4.804, 9.315, 12.027], [3.035, 9.922, 17.566], [4.691, 6.821, 15.465]]}, "run_times": ["melt and quench of 2 cells with the learned potential PET-MAD, 64 runs (154 atoms): 1,950 to 4,652 s each on 4 vCPUs (AMD EPYC, Intel Xeon).", "r²SCAN relaxation, 128 runs (154 atoms): 86 to 663 s each on 16 vCPUs (AMD EPYC, Intel Xeon).", "HSE06 single point, 4 runs (154 atoms): 330 to 685 s each on 16 vCPUs (AMD EPYC, Intel Xeon)."]}